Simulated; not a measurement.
{"formula": "Ba3Ca2Si2N6", "space_group": "C2/c", "property": "point defect", "of": {"defect": "Pm on Ca's site"}, "method": {"name": "r²SCAN supercell at one k-point, searched from several starting structures in PBEsol, corrected for its size, and set against HSE06's band edges, with the 4f electrons of Pm held in the core, as many as Pm³⁺ has", "program": "VASP 6.6.1, with our DFT code for the band edges and the permittivity, and pydefect 0.10.1 for the correction", "known_error": "This sort of defect wasn't checked systematically, but donors' levels deeper than 0.1 eV were 0.4 eV from measured ones on average, and anion vacancies' 0.6 eV; any level at which the 4f shell of Pm gains or loses an electron is missing, and so is any charge that needs one; formation energies were 0.5 eV off for Schottky and Frenkel pairs, nearly all in halides, and a like calculation of neutral oxygen vacancies was 0.8 eV off."}, "notes": ["Charges from +1 to −1 were calculated, in a supercell of 78 atoms whose images lie 10.1 Å apart. There, at one mean-value k-point, away from Γ, VASP relaxed eleven defect structures with PBEsol, and then, with r²SCAN, the best at each charge that the defect held. A relaxation stops, often at its first step in the second functional, once it is predicted to gain under 4 meV more in the first or 8 meV in the second, and that gain is counted. One that runs out of steps may have up to 50 meV left. The size correction (after Kumagai and Oba) uses a static permittivity of 16.4 to 19.9 by axis.", "The remaining notes are on the crystal's structure and ground state.", "The gap in r²SCAN is typically 20 to 30% too narrow, by our tests."], "caution": "Some of these results are doubtful; see the notes after them.", "values": {"host_band_gap_eV": 2.63, "stable_charges": [1, 0], "further_charges_may_be_stable": true, "transition_levels": [{"charges": "+1/0", "above_valence_band_eV": null, "below_conduction_band_eV": null}], "formation_energy_with_fermi_level_at_valence_band_top_eV": {"+1": -1.28, "0": null, "-1": 3.69}, "formation_energy_with_fermi_level_in_mid_gap_eV": 0.04, "growth_for_these_energies": {"favours_the_defect": "most", "chemical_potentials_from_elements_at_0_K_eV": {"Pm": -1.38, "Ca": -0.53}, "in_equilibrium_with": ["elemental Ba", "solid BaSiN₂ from the Materials Project", "solid PmN from the Materials Project"]}, "unpaired_electrons_outside_4f_shells": {"+1": 0, "0": 1}}, "structure": {"cell": {"a": 10.06, "b": 6.833, "c": 13.288, "beta": 101.51}, "sites": [["Ba", "4e", 0, 0.0964, 0.25], ["Ba", "8f", 0.0599, 0.2373, 0.9923], ["Ca", "8f", 0.152, 0.4406, 0.7174], ["Si", "8f", 0.221, 0.3511, 0.4205], ["N", "8f", 0.0637, 0.4535, 0.3707], ["N", "8f", 0.1671, 0.1036, 0.6613], ["N", "8f", 0.2126, 0.0908, 0.4461]], "relaxed_in": "r²SCAN", "starting_structure": "a calculated one from the Materials Project"}, "ground_state": {"method": "r²SCAN", "program": "our DFT code", "energy_above_hull_meV_per_atom": 0, "magnetic_order": "none"}, "notes_on_the_results": {"notes": ["Aligned by the mean electrostatic potential, HSE06's valence-band top lies 0.53 eV below r²SCAN's, and its conduction-band bottom 0.14 eV above r²SCAN's, whose gap is 1.97 eV with the supercell's settings. Unless it is said below, a deep level stays put while those edges move, so its depth changes by that edge's shift.", "It isn't known whether the defect can turn negative.", "At a charge of +1, it has 5 N at 2.31 to 2.68 Å, where Ca had 5 N at 2.36 to 2.79 Å. At a charge of 0 the defect has the localised electron. 47% of its orbital is on one Pm, with 6% on one Ba nearby. The Pm's 5 bonds to N, of 2.31 to 2.68 Å, change by between −0.01 and +0.19 Å.", "The following capture's numbers are only for information, and aren't settled, since the energy of one of its two charges isn't. At a charge of 0 the defect can capture a hole from the valence-band top, which frees 2.16 eV. The atoms then move, by 2.9 amu^½ Å in mass-weighted distance, and give 0.52 eV to phonons, so the emission peaks at 1.64 eV. Of that relaxation, 0.22 eV is the correction for the cell's size, mostly for the ions' polarisation beyond it. The motion and its forces are only those within the cell. By the forces that set off that motion, the phonons' mean energy is 46 meV, and so the Huang–Rhys factor is 11. That makes the band 0.37 eV wide at half its height in the cold, and 0.43 eV at 300 K. The two states' parabolas cross 1.3 eV up, which is the classical barrier to capture without light. Any error in HSE06's gap passes into these energies.", "The 4f electrons of Pm are held in the core, so any band edge, level or trapping that they would bring is left out. At a charge of −1 the extra electrons spread widely from each of the search's usual starting structures that settled in PBEsol, whose conduction band lies too low. So four distorted starting structures were relaxed again at a k-point where that band lies 0.31 eV higher. The lowest structure that kept those electrons localised was relaxed in r²SCAN at the usual k-point, and kept them there too.", "At a charge of 0 the electron is loosely trapped. In our tests such ones came out up to 1.1 eV deeper than in HSE06, so that charge's energy and levels aren't settled.", "These numbers aren't settled, and are only for information. With the Fermi level at the valence-band top, the formation energy came out at 0.88 eV at a charge of 0. A localised carrier's energy is from an orbital of the distorted cell without it, and moves with its band edge from r²SCAN to HSE06. Counted from the valence-band top, the runs put the level (+1/0) at 2.16 eV.", "N₂ is taken as no richer than at 1000 K and 1 bar, and all else is at 0 K. With the Fermi level less than 1.28 eV above the valence-band top its energy is below zero, so it would form until it had pushed the Fermi level back.", "Only the nearest neighbours are listed, so longer bonds may be left out. HSE06 often makes so wide a gap too narrow, by a few tenths of an eV or, in the widest, by over 2 eV, so levels may lie further from one edge or both than is given, and one just inside the true gap may be missed. The edges' error also passes into the formation energies of charged states, and of those with a shallow or localised carrier."]}, "run_times": {"this_property": ["Our DFT code, r²SCAN single point (26 atoms, 24 k-points): 15 s on 4 vCPUs (AMD EPYC).", "Our DFT code, HSE06 single point with band energies (26 atoms, 30 k-points, bands at 2 k-points): 3.7 min on 16 vCPUs (AMD EPYC).", "Our DFT code, r²SCAN single point with band energies (26 atoms, 42 k-points, bands at 4 k-points): 9 s on 16 vCPUs (AMD EPYC).", "Our DFT code, r²SCAN DFPT Γ-point phonons, permittivity and Born charges with their ground state (26 atoms, 36 k-points, further k-points of its own for the field's response): 2.3 min on 16 vCPUs (AMD EPYC).", "pydefect, finite-size charge corrections, 17 runs: 2 to 5 s each on 4 vCPUs (Intel Xeon), summing to 43 s.", "Its runs, timed or not, include those on the perfect crystal, and any on an element, but not those behind its hull of competing phases."]}}